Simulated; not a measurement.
{"formula": "Sr2ZnRhO5", "space_group": "Cmc2_1", "property": "relaxed structure and formation energy", "method": {"name": "r²SCAN", "program": "dft", "known_error": "On oxides and halides in our tests, it missed measured formation enthalpies by 0.07 eV per atom and volumes by 1% on average. Its competing phases and elements may have used one too. Put on one zero, their energies agreed within 0.13 meV per atom in nine of ten, but about one magnetic run in fifty ended in another state."}, "notes": ["A learned potential took the relaxation's first steps, and DFT finished it. No distortion of lower symmetry was looked for, except any that an order of spins or orbitals brings, so the crystal may be unstable against one.", "The hull is built from a list of measured and predicted phases of these elements, in the same method. Most of those were relaxed by a learned potential and then loosely by DFT, which in a few left the potential's cell as it was.", "In our tests the cohesive energies of 22 transition metals missed by 0.4 eV per atom on average, and a compound carries its elements' errors in proportion.", "A label such as Sr1 counts that element's sites, in the structure's order.", "The formation energy is relative to fcc Sr (ferromagnetic in r²SCAN, unlike the real metal; the moments lower that metal by about 8 meV per Sr atom), hcp Zn, fcc Rh and O₂ molecules.", "Our list of phases has no other structure of this formula, so none was compared.", "The calculation leaves out spin–orbit coupling, which is strong on Rh, and can change or remove the moments, and with them the order and any gap.", "r²SCAN can choose the wrong magnetic order, or give one to a crystal that really has none."], "caution": "Some of these results are doubtful; see the notes after them.", "values": {"formation_energy_eV_per_atom": -2.031, "energy_above_hull_meV_per_atom": 57, "cohesive_energy_eV_per_atom": 4.78, "band_gap_eV": 0.16, "gap_is_direct": false, "least_direct_gap_eV": 0.27, "density_g_per_cm3": 6.0, "volume_Å3_per_atom": 13.03, "magnetic_order": "ferromagnetic", "kind_of_order_is_decided_in_this_method": false, "net_moment_μB_per_formula_unit": 1.0, "dimensions_of_bonding": 3, "is_polar": true, "nearest_neighbours_Å": {"Zn–O": 1.87, "Rh–O": 1.98, "Sr–O": 2.45}, "neighbours": {"Sr1": "8 O (5 at 2.45 to 2.56 and 3 at 2.92 Å)", "Sr2": "8 O at 2.48 to 2.67 Å", "Zn": "5 O (3 at 1.87 to 1.91, 1 at 2.34 and 1 at 2.69 Å) [distorted ZnO₅ trigonal bipyramid; 1 more O at 3.08 Å]", "Rh": "6 O (1 at 1.98, 2 at 2.06 and 3 at 2.07 Å) [RhO₆ octahedron, angles 75 to 106°]", "O1": "2 Zn at 1.91 Å, 1 Rh at 2.07 Å and 2 Sr at 2.67 and 2.92 Å", "O2": "2 Rh at 2.06 Å (106° apart) and 3 Sr (1 at 2.47 and 2 at 2.64 Å)", "O3": "2 Rh at 2.07 Å (105° apart), 1 Zn at 2.34 Å and 3 Sr (1 at 2.58 and 2 at 2.92 Å)", "O4": "1 Rh at 1.98 Å, 4 Sr (2 at 2.56 and 2 at 2.61 Å) and 1 Zn at 2.69 Å", "O5": "1 Zn at 1.87 Å and 4 Sr (2 at 2.45 and 2 at 2.48 Å)"}, "shortest_distances_of_other_pairs_Å": {"Zn–Rh": 3.0, "Sr–Rh": 3.12, "Sr–Sr": 3.28, "Zn–Zn": 3.28, "Rh–Rh": 3.28, "Sr–Zn": 3.34}, "lowest_mixture_of_other_formulas": [{"formula": "Sr2RhO4", "space_group": "I4_1/acd", "share_of_atoms": 0.778, "formation_energy_eV_per_atom": -2.217, "structure_is_from": "the Materials Project"}, {"formula": "ZnO", "space_group": "P6_3mc", "share_of_atoms": 0.222, "formation_energy_eV_per_atom": -1.636, "structure_is_from": "the Materials Project"}], "energy_above_that_mixture_meV_per_atom": 57}, "structure": {"cell": {"a": 3.284, "b": 14.169, "c": 10.078}, "sites": [["Sr", "4a", 0, 0.1096, 0], ["Sr", "4a", 0, 0.1296, 0.3883], ["Zn", "4a", 0, 0.4575, 0.2273], ["Rh", "4a", 0, 0.2156, 0.6728], ["O", "4a", 0, 0.0712, 0.6399], ["O", "4a", 0, 0.2804, 0.0493], ["O", "4a", 0, 0.2997, 0.2965], ["O", "4a", 0, 0.3548, 0.6886], ["O", "4a", 0, 0.499, 0.4036]], "relaxed_in": "r²SCAN", "before_relaxation": {"source": "a calculated one from the Alexandria database", "space_group": "Cmc2_1", "cell": {"a": 3.332, "b": 14.259, "c": 10.362}, "sites": [["Sr", "4a", 0, 0.1026, 0], ["Sr", "4a", 0, 0.1305, 0.3747], ["Zn", "4a", 0, 0.4501, 0.2217], ["Rh", "4a", 0, 0.2176, 0.6551], ["O", "4a", 0, 0.071, 0.6266], ["O", "4a", 0, 0.2767, 0.0335], ["O", "4a", 0, 0.2982, 0.2767], ["O", "4a", 0, 0.3574, 0.6784], ["O", "4a", 0, 0.499, 0.3926]]}}, "notes_on_the_results": {"notes": ["Through its 8 O, Sr1 shares faces with 3 Sr, edges with 3 Sr, 4 Zn and 3 Rh, and corners with 4 Sr and 3 Rh. Through its 8 O, Sr2 shares faces with 3 Sr and 1 Rh, edges with 3 Sr, 2 Zn and 2 Rh, and corners with 4 Sr, 3 Zn and 2 Rh. Through its 5 O, Zn shares edges with 6 Sr and 2 Rh, and corners with 3 Sr, 2 Zn (Zn–O–Zn 119°) and 1 Rh. Through its 6 O, Rh shares a face with 1 Sr, edges with 5 Sr, 2 Zn and 2 Rh, and corners with 5 Sr and 1 Zn.", "The magnetic order is undecided, since the lowest states are too close to rank with confidence.", "The gap depends on the order: in r²SCAN and on the same k-points, another state, with opposed spins and no net moment, has a gap that is 0.06 eV wider.", "A distortion to a lower symmetry strains the crystal by up to 0.5% and shifts atoms by up to 0.03 Å, which is averaged out in the structure that is given. Before that averaging, Rh has 6 O at 1.98 to 2.11 Å.", "The band gap is indirect, from the zone-boundary point k = (0, 1, 0) to a point near k = (0.26, 0.73, 0.46). Both edges of the gap belong to the minority spin. The least direct gap within one spin lies at a point near k = (0.24, 0.88, 0.45). Here k is in the reciprocal axes of the conventional cell.", "Without a U, the gap in r²SCAN of a compound with moments on an open d shell can be several times too narrow."]}, "run_times": {"relaxation_and_ground_state": ["The learned potential PET-MAD, first guess at the structure, which DFT may not use (18 atoms): 12 s on 4 vCPUs (Intel Xeon).", "r²SCAN single point, 2 runs (18 atoms): 22 s (120 k-points, light settings) and 33 s (81 k-points, spin-polarised) on 4 vCPUs (AMD EPYC).", "r²SCAN single point, 19 runs (spin-polarised): from 13 s (18 atoms, 120 k-points, light settings) to 9.4 min (72 atoms, 80 k-points) on 16 vCPUs, summing to 29 min.", "r²SCAN relaxation, 7 runs (spin-polarised): from 44 s (36 atoms, 40 k-points, 6 steps) to 6.4 min (72 atoms, 24 k-points, 7 steps) on 16 vCPUs (AMD EPYC), summing to 28 min.", "r²SCAN single point with band energies, 3 runs (18 atoms, 180 k-points, spin-polarised): from 42 s (bands at 30 k-points) to 63 s (bands at 177 k-points) on 16 vCPUs (AMD EPYC), summing to 2.5 min.", "Together these used 16 vCPU-hours."]}}